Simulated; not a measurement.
{"material": "amorphous SiO₂/largely crystalline HfO₂ with an oxide layer of 75% Ti and 25% C", "family": "dipole layers between amorphous silica and largely crystalline hafnia", "design": {"dopant": "Ti", "codopant": "C", "share": 25}, "added_cations_1e14_per_cm2": {"C": 1.81, "Ti": 5.44}, "method": "Learned potentials made this structure. NEP89 quenched the two films, and PET-MAD relaxed them, and then, with every mass set to 25 u, melted the middle of the stack at 5000 K, held it at 3200 K for 4.5 ps, cooled it to 1400 K in 9 ps and then to 100 K, and relaxed it. r²SCAN at 500 eV (PAW, Γ point, dipole correction) then relaxed it for up to 12 steps, towards 0.12 eV/Å. Atoms tagged 0 stayed where the potentials put them, and those tagged 2 moved as one body. The undoped stacks' and crystalline oxides' values were calculated beforehand in the DFT code, with the same PAW files. A threshold shift is the vacuum step of a blank, which is the same stack with a layer of HfO₂, less this stack's. In trials with C alone, no chain of bonds joined the silica to the hafnia in 12 of 16 cells. The shift of such a cell is that of two separate faces with the oxide between them, and not of a bonded gate stack. About half of the carbon was free CO₂.", "check_against_measurements": "This method missed its check: for six elements, differences between mean shifts were 0.32 V off, where 0.25 was allowed and predicting no change gives 0.44. That supports a large change's direction, and not its size. The other quantities are unchecked. No measured shift was compared for C. Measured with Ti alone, in other stacks: about +0.25 V for 1 nm of its oxide (Maeng et al., Applied Physics Letters 96, 082905, 2010).", "limits": "There is no silicon channel, gate metal or fixed charge, and the layer was put at the interface by hand. The potentials have no explicit long-range electrostatics. PET-MAD's energies favour large dipoles more than r²SCAN's do, so it probably exaggerates differences between layers. The slab's free faces can set its gap. The melt's height is fixed by an assumed volume for each oxide, which the added thickness mostly repeats.", "note": "This is one small glass. Its step scatters from glass to glass by 0.6 to 1.2 V, depending on the layer, so only the mean of many is a prediction. A state's shares are as the DFT code divides it among the atoms, and another division would give other shares.", "zero_of_the_shifts": "The blank only adds HfO₂ to HfO₂, which should shift nothing, yet its vacuum step lies 0.26 ± 0.05 V from that of the stack with no layer, for an unknown cause. So the zero of these shifts is unsure by about that much, and those from the blank were mostly more negative than the measured ones. This layer's mean shift is negative from the blank and positive from the stack with no layer, so the calculation doesn't show which way it moves a threshold.", "threshold_shift_of_all_cells_V": {"mean": -0.143, "standard_error": 0.059, "cells": 124, "mean_from_the_stack_with_no_layer": 0.131}, "r2SCAN": {"vacuum_step_hafnia_less_silica_eV": -0.968, "slab_gap_eV": 2.932, "highest_filled_state_shares": {"Si": 0.0, "O": 0.95, "Hf": 0.05, "Ti": 0.0, "C": 0.0}, "lowest_empty_state_shares": {"Si": 0.01, "O": 0.23, "Hf": 0.03, "Ti": 0.74, "C": 0.0}, "threshold_shift_V": -0.945, "largest_force_left_eV_per_angstrom": 0.581, "dopants": {"C": {"effective_coordination_number": 2.48, "oxygen_bond_angstrom": 1.217, "share_of_its_oxygens_on_Si": 0.0, "share_of_its_oxygens_on_Hf": 0.4}, "Ti": {"effective_coordination_number": 4.16, "oxygen_bond_angstrom": 1.856, "share_of_its_oxygens_on_Si": 0.4, "share_of_its_oxygens_on_Hf": 0.6}}, "Si_O_Si_bridges": 43, "oxygens_on_one_Si": 10, "O_O_bonds": 0}, "structure_from_the_learned_potentials": {"cell_angstrom": [10.5, 10.5, 29.0], "elements": "Si Si O O O O Si Si O Si Si Si O O Si O O O O O Si Si Si O Si Si O O Si Si O Si O O O O O Si Si O O O O O O O O O O O Si O Si O O O Si O O O Si O O O O O O O O Si Si O O O O O O O O Hf Hf O Hf Hf O O Hf O O Hf Hf O O O Hf O O O O O O O Hf O O Hf Hf Hf Hf O O Hf Hf O O O Hf Hf O O O O O O Hf O O Hf Hf O O O O Hf O O Hf O O O Hf O Hf O Ti O Ti O Ti O O O O O Ti O Ti O C O O O Ti O O C O O", "tags": "010100010111011111010101011000001110111100011011101101011010000110011010122222112222222112211212121211111112222112212221112122121212211111221111111111111111111111111111", "positions_angstrom": [[0.085, 1.847, 6.198], [1.065, 8.142, 9.21], [5.733, 1.923, 8.86], [10.153, 0.104, 11.353], [9.48, 2.924, 5.566], [9.494, 8.159, 6.138], [8.336, 3.964, 6.193], [1.276, 10.406, 11.279], [6.788, 7.422, 5.908], [2.61, 2.646, 11.004], [6.835, 1.476, 9.973], [2.73, 3.575, 13.742], [6.843, 3.628, 5.619], [3.289, 7.233, 11.907], [4.738, 7.483, 11.234], [6.673, 7.23, 15.889], [5.658, 6.185, 11.484], [10.399, 7.05, 9.501], [8.656, 5.58, 6.089], [7.965, 6.862, 12.917], [0.212, 9.227, 6.489], [10.329, 4.04, 11.325], [4.4, 2.756, 8.465], [9.468, 2.99, 12.348], [8.275, 7.118, 6.57], [8.784, 7.237, 9.653], [1.521, 9.036, 10.478], [4.267, 8.167, 5.126], [3.259, 9.254, 5.876], [3.869, 7.798, 8.245], [1.657, 8.867, 5.765], [5.261, 3.991, 5.88], [5.407, 0.284, 13.362], [7.996, 6.048, 10.39], [0.261, 3.886, 19.643], [4.216, 2.88, 5.255], [5.511, 8.639, 12.038], [6.171, 10.092, 12.105], [7.224, 5.946, 11.824], [3.608, 3.153, 9.828], [1.594, 2.156, 5.648], [10.28, 0.24, 6.002], [2.362, 7.375, 8.673], [4.666, 7.871, 9.655], [9.746, 4.812, 14.501], [8.092, 7.309, 8.19], [8.311, 1.554, 9.275], [10.166, 9.516, 16.653], [7.013, 2.23, 11.417], [3.715, 9.208, 7.447], [7.799, 3.001, 12.58], [8.62, 8.606, 10.531], [5.203, 6.975, 5.805], [7.245, 4.469, 12.44], [8.313, 3.641, 7.774], [7.76, 10.122, 12.528], [9.076, 9.469, 11.823], [0.012, 2.103, 7.799], [10.101, 5.472, 11.96], [4.516, 6.73, 7.245], [3.172, 1.799, 5.926], [5.078, 5.465, 5.18], [3.427, 1.845, 7.536], [1.386, 3.674, 11.199], [9.768, 3.713, 9.855], [3.462, 0.288, 5.369], [4.916, 3.97, 7.492], [1.056, 7.071, 13.432], [6.186, 0.096, 10.549], [9.313, 2.744, 8.667], [2.6, 6.7, 13.281], [0.502, 9.185, 8.107], [5.576, 8.158, 19.04], [4.373, 4.298, 22.061], [1.896, 2.543, 23.819], [4.705, 6.048, 23.873], [9.955, 2.541, 23.873], [1.896, 6.045, 23.819], [8.096, 0.775, 17.994], [9.992, 6.602, 17.206], [3.262, 9.545, 22.346], [7.145, 9.546, 23.817], [5.85, 7.794, 23.447], [0.599, 4.29, 23.448], [4.373, 0.796, 22.062], [1.845, 7.796, 21.86], [0.598, 7.792, 23.447], [2.951, 6.043, 20.191], [1.383, 6.358, 16.353], [0.601, 0.791, 23.448], [8.513, 9.544, 22.345], [9.717, 8.695, 13.096], [1.672, 3.274, 17.624], [9.625, 0.792, 22.061], [3.387, 2.306, 16.788], [7.095, 7.791, 21.86], [3.375, 7.294, 14.593], [1.896, 9.543, 23.819], [3.154, 9.557, 20.152], [7.147, 6.047, 23.82], [4.655, 9.368, 16.243], [5.582, 0.446, 18.631], [7.093, 4.099, 19.688], [5.385, 1.646, 16.089], [5.806, 2.708, 20.15], [1.879, 7.786, 19.728], [9.562, 9.939, 18.473], [3.262, 6.047, 22.346], [5.848, 0.794, 23.448], [4.704, 9.544, 23.872], [7.143, 2.543, 23.817], [4.353, 9.525, 18.288], [9.138, 9.402, 14.993], [9.956, 6.042, 23.87], [1.845, 4.294, 21.863], [7.134, 3.29, 17.781], [8.512, 2.541, 22.347], [8.513, 6.042, 22.345], [4.702, 2.548, 23.874], [8.153, 9.646, 20.156], [2.798, 2.48, 20.241], [10.2, 0.594, 14.446], [9.623, 4.29, 22.062], [8.394, 2.591, 20.188], [3.262, 2.546, 22.345], [7.095, 0.794, 21.861], [0.612, 9.45, 19.699], [5.848, 4.296, 23.449], [7.503, 1.957, 16.483], [7.093, 4.296, 21.863], [7.992, 5.958, 20.198], [1.845, 0.796, 21.861], [9.624, 7.793, 22.058], [7.336, 7.777, 19.686], [0.555, 6.677, 18.903], [5.864, 5.412, 14.705], [6.952, 1.126, 19.797], [9.482, 2.528, 16.242], [4.374, 7.796, 22.059], [9.955, 9.542, 23.872], [1.831, 0.706, 19.706], [0.14, 1.27, 18.704], [2.164, 4.243, 19.637], [8.686, 7.954, 18.188], [10.38, 3.166, 18.056], [2.992, 0.734, 18.082], [1.439, 0.885, 14.173], [5.667, 5.401, 18.716], [9.787, 3.092, 14.504], [9.406, 7.368, 15.287], [2.755, 8.155, 17.878], [2.593, 0.934, 15.5], [7.865, 2.553, 14.162], [2.69, 5.081, 13.257], [2.945, 7.069, 16.359], [4.294, 5.944, 17.08], [5.512, 0.032, 15.2], [2.007, 1.19, 10.594], [4.67, 5.136, 18.006], [1.214, 2.818, 13.977], [3.981, 4.042, 18.18], [3.442, 3.465, 15.162], [9.786, 6.582, 13.506], [3.302, 2.641, 12.5], [9.519, 4.771, 17.52], [6.271, 6.324, 15.284], [7.355, 10.357, 15.462], [1.909, 10.336, 12.774]]}, "structure_after_r2SCAN": {"cell_angstrom": [10.5, 10.5, 29.0], "elements": "Si Si O O O O Si Si O Si Si Si O O Si O O O O O Si Si Si O Si Si O O Si Si O Si O O O O O Si Si O O O O O O O O O O O Si O Si O O O Si O O O Si O O O O O O O O Si Si O O O O O O O O Hf Hf O Hf Hf O O Hf O O Hf Hf O O O Hf O O O O O O O Hf O O Hf Hf Hf Hf O O Hf Hf O O O Hf Hf O O O O O O Hf O O Hf Hf O O O O Hf O O Hf O O O Hf O Hf O Ti O Ti O Ti O O O O O Ti O Ti O C O O O Ti O O C O O", "tags": "010100010111011111010101011000001110111100011011101101011010000110011010122222112222222112211212121211111112222112212221112122121212211111221111111111111111111111111111", "positions_angstrom": [[0.085, 1.847, 6.198], [1.063, 8.13, 9.194], [5.733, 1.923, 8.86], [10.23, 0.143, 11.302], [9.48, 2.924, 5.566], [9.494, 8.159, 6.138], [8.336, 3.964, 6.193], [1.347, 10.408, 11.225], [6.788, 7.422, 5.908], [2.656, 2.625, 10.945], [6.859, 1.486, 9.948], [2.895, 3.587, 13.635], [6.843, 3.628, 5.619], [3.361, 7.25, 11.793], [4.833, 7.472, 11.181], [6.905, 7.3, 15.773], [5.728, 6.165, 11.49], [10.423, 7.006, 9.448], [8.656, 5.58, 6.089], [8.061, 6.841, 12.919], [0.212, 9.227, 6.489], [10.39, 4.054, 11.267], [4.4, 2.756, 8.465], [9.554, 3.007, 12.288], [8.275, 7.118, 6.57], [8.819, 7.222, 9.63], [1.524, 9.005, 10.467], [4.267, 8.167, 5.126], [3.259, 9.254, 5.876], [3.869, 7.798, 8.245], [1.657, 8.867, 5.765], [5.261, 3.991, 5.88], [5.514, 0.313, 13.244], [8.046, 6.043, 10.39], [0.697, 3.96, 19.57], [4.216, 2.88, 5.255], [5.63, 8.616, 11.976], [6.27, 10.075, 12.022], [7.298, 5.934, 11.833], [3.63, 3.211, 9.801], [1.594, 2.156, 5.648], [10.28, 0.24, 6.002], [2.362, 7.375, 8.673], [4.735, 7.865, 9.61], [9.933, 4.86, 14.453], [8.092, 7.309, 8.19], [8.333, 1.551, 9.257], [10.578, 9.535, 16.458], [7.075, 2.224, 11.401], [3.715, 9.208, 7.447], [7.892, 2.986, 12.553], [8.708, 8.608, 10.482], [5.203, 6.975, 5.805], [7.321, 4.452, 12.444], [8.313, 3.641, 7.774], [7.852, 10.127, 12.437], [9.173, 9.483, 11.759], [0.012, 2.103, 7.799], [10.197, 5.496, 11.888], [4.516, 6.73, 7.245], [3.172, 1.799, 5.926], [5.078, 5.465, 5.18], [3.427, 1.845, 7.536], [1.428, 3.631, 11.161], [9.794, 3.744, 9.812], [3.462, 0.288, 5.369], [4.916, 3.97, 7.492], [1.192, 7.07, 13.382], [6.251, 0.08, 10.476], [9.313, 2.744, 8.667], [2.724, 6.7, 13.177], [0.502, 9.185, 8.107], [5.958, 8.131, 18.837], [4.852, 4.375, 21.842], [2.376, 2.62, 23.599], [5.185, 6.125, 23.653], [10.434, 2.617, 23.654], [2.376, 6.122, 23.6], [8.531, 0.756, 17.774], [10.292, 6.533, 17.115], [3.742, 9.622, 22.126], [7.625, 9.623, 23.598], [6.33, 7.871, 23.228], [1.078, 4.367, 23.229], [4.852, 0.873, 21.842], [2.324, 7.872, 21.641], [1.077, 7.868, 23.228], [3.396, 6.098, 19.959], [1.661, 6.292, 16.228], [1.08, 0.868, 23.229], [8.993, 9.62, 22.126], [9.839, 8.692, 13.008], [1.97, 3.305, 17.52], [10.104, 0.869, 21.841], [3.672, 2.339, 16.629], [7.575, 7.868, 21.641], [3.576, 7.295, 14.436], [2.376, 9.62, 23.599], [3.591, 9.593, 19.945], [7.626, 6.123, 23.601], [4.935, 9.361, 16.065], [6.023, 0.407, 18.49], [7.536, 4.185, 19.459], [5.639, 1.651, 15.944], [6.3, 2.78, 20.054], [2.272, 7.811, 19.526], [9.999, 9.963, 18.289], [3.741, 6.124, 22.127], [6.327, 0.871, 23.229], [5.184, 9.621, 23.653], [7.622, 2.62, 23.598], [4.752, 9.526, 18.109], [9.385, 9.393, 14.924], [10.435, 6.118, 23.651], [2.325, 4.371, 21.643], [7.38, 3.132, 17.689], [8.991, 2.618, 22.127], [8.992, 6.119, 22.126], [5.182, 2.624, 23.654], [8.602, 9.711, 19.955], [3.252, 2.536, 20.022], [10.351, 0.646, 14.347], [10.102, 4.367, 21.842], [8.912, 2.696, 19.869], [3.742, 2.623, 22.126], [7.574, 0.87, 21.642], [1.049, 9.488, 19.515], [6.327, 4.372, 23.23], [7.794, 1.918, 16.31], [7.572, 4.372, 21.643], [8.397, 6.051, 19.98], [2.325, 0.873, 21.641], [10.103, 7.87, 21.839], [7.733, 7.866, 19.498], [0.912, 6.693, 18.762], [6.688, 5.087, 15.128], [7.397, 1.222, 19.561], [9.748, 2.614, 16.14], [4.853, 7.873, 21.84], [10.434, 9.618, 23.653], [2.27, 0.746, 19.521], [0.548, 1.291, 18.583], [2.604, 4.288, 19.426], [9.079, 7.998, 17.992], [10.65, 3.172, 18.108], [3.409, 0.746, 17.897], [1.603, 0.909, 14.1], [6.113, 5.393, 18.365], [9.978, 3.13, 14.425], [9.614, 7.356, 15.234], [3.099, 8.182, 17.679], [2.79, 0.982, 15.391], [8.032, 2.53, 14.125], [2.827, 5.082, 13.119], [3.213, 7.047, 16.205], [4.596, 5.935, 16.87], [5.764, 0.046, 15.06], [2.091, 1.166, 10.504], [5.06, 5.125, 17.748], [1.386, 2.854, 13.925], [4.393, 4.026, 17.97], [3.701, 3.497, 14.999], [9.917, 6.579, 13.453], [3.404, 2.609, 12.406], [9.676, 4.767, 17.596], [6.795, 6.202, 15.432], [7.608, 10.347, 15.346], [2.024, 10.344, 12.696]]}, "run_times": ["melt and quench of 2 cells with the learned potential PET-MAD, 64 runs (168 atoms): 2,254 to 6,858 s each on 4 vCPUs (AMD EPYC, Intel Xeon).", "r²SCAN relaxation, 124 runs (168 atoms): 97 to 1,110 s each on 16 vCPUs (AMD EPYC, Intel Xeon).", "HSE06 single point, 4 runs (168 atoms): 434 to 783 s each on 16 vCPUs (AMD EPYC, Intel Xeon)."]}